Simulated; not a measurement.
{"formula": "Rb2IrF6", "space_group": "P-3m1", "property": "altermagnetism and spin splitting", "method": {"name": "r²SCAN", "program": "dft", "known_error": "Its classing of a given order agreed with a second analysis for all 137 antiferromagnets in our tests, so it is as sure as the calculated order and structure."}, "notes": ["In the calculated order, spins are opposed in all of the Ir–Ir pairs at 4.77 Å and in none at 5.95 Å. The real crystal's pattern can be another.", "The values leave out spin–orbit coupling.", "The remaining notes are on the crystal's structure and ground state.", "With spin–orbit coupling a gap in r²SCAN is usually too narrow, so it needn't be nearer the real one than the gap without.", "The magnetic orders were compared without spin–orbit coupling, which is strong on Ir, and can change which is lowest.", "r²SCAN can choose the wrong magnetic order, or give one to a crystal that really has none."], "caution": "The crystal's structure or ground state is in some doubt; see the notes after the results.", "structure": {"cell": {"a": 5.952, "c": 4.767}, "sites": [["Rb", "2d", "1/3", "2/3", 0.2887], ["Ir", "1a", 0, 0, 0], ["F", "6i", 0.1581, 0.8419, 0.7756]], "relaxed_in": "r²SCAN", "starting_structure": "a measured one from the Crystallography Open Database"}, "values": {"is_altermagnet": false, "largest_spin_moment_within_a_sphere_μB": 0.52}, "ground_state": {"method": "r²SCAN", "program": "dft", "energy_above_hull_meV_per_atom": 0, "magnetic_order": "antiferromagnetic"}, "notes_on_the_results": {"notes": ["It isn't an altermagnet, since a translation takes one spin's atoms to the other's, which makes the two spins' bands the same at every k-point. None of the orders that were searched is one.", "The remaining notes are on the crystal's structure and ground state.", "Learned potentials relaxed some other structures of this formula and put them higher, and DFT didn't calculate them, so one may still be lower.", "Without a U, the gap in r²SCAN of a compound with moments on an open d shell can be several times too narrow.", "Spin–orbit coupling takes the ground state's largest spin moment from 0.52 to 0.27 μB."]}}